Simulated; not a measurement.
{"material": "amorphous Fe₄₁Co₂₈B₁₉P₁₂", "nominal_atomic_percent": {"B": 19.0, "Co": 28.0, "Fe": 41.0, "P": 12.0}, "how_its_cells_were_made": "The learned potential PET-OMat-S 1.0 cooled 4 melts of about 100 atoms (starting temperature 2400 to 2600 K) at 66 to 72 K/ps, with its pressure corrected to DFT's, to 45% of their starting temperature, and then to 300 K in a few ps. VASP, in r²SCAN at one k-point, with collinear spin from a ferromagnetic start, then relaxed each glass's atoms and volume at 0 K. So fast a quench leaves more disorder than a real glass has, and the composition may really crystallise or unmix.", "cell": "Number 2 of 4. One cell's values scatter about the glass's.", "atoms_in_the_cell": {"B": 19, "Co": 29, "Fe": 42, "P": 12}, "structure": {"method": "A learned potential's quench, relaxed in r²SCAN by VASP.", "cubic_cell_side_angstrom": 10.14, "positions_angstrom": {"B": [[3.84, 9.93, 9.81], [8.72, 1.12, 2.65], [7.3, 7.97, 1.41], [7.34, 0.55, 3.59], [3.88, 3.04, 5.9], [0.5, 1.83, 5.83], [7.4, 4.69, 3.89], [0.37, 7.68, 4.04], [7.8, 3.09, 5.27], [5.27, 0.16, 8.74], [3.66, 0.25, 7.99], [8.48, 6.71, 6.61], [1.34, 1.13, 1.97], [8.59, 8.62, 0.35], [1.45, 3.65, 3.75], [4.61, 1.49, 5.16], [10.08, 6.18, 1.15], [0.03, 6.18, 9.37], [9.7, 5.36, 6.1]], "Co": [[0.41, 8.01, 0.23], [9.03, 1.66, 4.57], [5.38, 0.6, 0.61], [6.96, 8.61, 3.28], [8.78, 8.69, 6.2], [0.98, 4.95, 7.97], [6.69, 1.36, 5.4], [9.17, 7.69, 2.26], [4.08, 6.48, 1.71], [1.17, 5.71, 4.5], [3.24, 3.56, 7.75], [5.31, 0.67, 3.31], [9.16, 0.07, 9.19], [0.7, 9.93, 5.48], [3.09, 0.29, 1.55], [3.18, 10.11, 4.37], [1.7, 3.52, 5.74], [6.72, 7.42, 5.7], [6.78, 9.5, 7.45], [2.53, 9.07, 6.83], [6.22, 5.02, 9.23], [8.66, 5.0, 2.28], [6.62, 6.34, 2.58], [7.01, 1.3, 9.02], [0.81, 4.76, 2.25], [10.03, 2.61, 2.37], [7.1, 3.07, 7.28], [7.56, 5.05, 5.91], [1.55, 7.04, 2.36]], "Fe": [[5.03, 1.65, 7.2], [4.27, 7.01, 6.38], [0.45, 7.24, 6.28], [0.78, 1.79, 0.11], [2.4, 7.81, 4.79], [3.68, 5.0, 4.96], [2.71, 1.31, 6.3], [2.32, 2.98, 1.73], [5.99, 2.9, 0.69], [3.47, 2.65, 3.88], [9.52, 4.07, 4.33], [7.28, 2.66, 3.03], [4.86, 7.91, 4.08], [5.25, 8.59, 1.54], [6.69, 8.77, 9.65], [3.7, 5.89, 8.46], [2.86, 8.07, 0.32], [9.81, 4.19, 0.13], [8.78, 6.59, 4.39], [8.21, 6.46, 0.19], [1.86, 5.7, 0.26], [3.99, 4.39, 0.36], [9.89, 10.14, 1.33], [7.45, 10.13, 1.46], [1.72, 7.35, 8.39], [8.6, 5.11, 8.2], [0.91, 1.89, 7.85], [8.93, 7.76, 8.47], [3.45, 1.88, 9.57], [5.74, 3.43, 4.94], [5.25, 4.68, 6.91], [1.33, 1.55, 3.94], [8.34, 2.2, 0.76], [6.58, 6.92, 7.93], [4.33, 8.38, 8.47], [4.78, 9.58, 6.04], [5.11, 4.35, 2.71], [9.46, 3.37, 6.6], [8.73, 0.92, 6.83], [9.16, 9.46, 3.84], [1.84, 9.95, 9.16], [1.21, 9.34, 2.96]], "P": [[5.35, 3.13, 8.76], [1.89, 3.6, 9.51], [2.25, 5.84, 6.47], [0.34, 9.25, 7.56], [3.25, 8.49, 2.65], [5.19, 6.83, 9.96], [4.41, 2.1, 1.9], [2.82, 5.17, 2.86], [5.79, 5.79, 4.65], [6.95, 4.73, 1.1], [7.07, 9.46, 5.23], [8.9, 2.57, 8.69]]}}, "density": {"method": "The volume that VASP's r²SCAN gave after the learned potential's quench.", "known_error": "Against 31 measured amorphous metals it was 3% high on average, and its root-mean-square error in a change was 9%.", "g_per_cm3": 7.38}}